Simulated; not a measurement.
{"formula": "Ni4PtGa3", "space_group": "Pmma", "property": "Bader charges", "method": {"name": "r²SCAN, with Bader's analysis of the density", "program": "our DFT code", "known_error": "In our tests on over 100 crystals, our DFT code's and VASP's mean charges of an element differed by 0.01 e in the median, and by about 0.3 e at most, in perchlorates, where our DFT code's match a calculation with all the electrons."}, "notes": ["Sites are numbered by element in the order of the structure's list, and are given only where an element's atoms differ by 0.05 e or more.", "A Bader charge is not an oxidation state: in a salt it's usually smaller, and in an alloy it also counts how the atoms share the space.", "Our own script averages the atoms' charges, and gives any maximum of the density on a bond between two like atoms of a non-metal or metalloid to those atoms.", "Electrons between the atoms, as in an electride, count as an atom's unless the density has a maximum there.", "The values leave out spin–orbit coupling."], "values": {"mean_charges_e": {"Ni": -0.1, "Pt": -0.85, "Ga": 0.42}, "charges_of_unlike_sites_e": {"Ga1": 0.48, "Ga2": 0.48, "Ga3": 0.31}, "mean_basin_volumes_Å3": {"Ni": 11.3, "Pt": 17.7, "Ga": 11.7}}, "structure": {"cell": {"a": 8.386, "b": 5.398, "c": 4.333}, "sites": [["Ni", "4g", 0, 0.2624, 0], ["Ni", "4k", 0.25, 0.2587, 0.3649], ["Pt", "2c", 0, 0, 0.5], ["Ga", "2d", 0, 0.5, 0.5], ["Ga", "2e", 0.25, 0, 0.8805], ["Ga", "2f", 0.25, 0.5, 0.8913]], "relaxed_in": "r²SCAN", "starting_structure": "a calculated one from the Alexandria database"}, "ground_state": {"method": "r²SCAN", "program": "our DFT code", "energy_above_hull_meV_per_atom": 88, "magnetic_order": "none"}, "run_times": {"this_property": ["Our DFT code, r²SCAN single point with Bader charges (16 atoms, 448 k-points): 23 s on 16 vCPUs (Intel Xeon)."]}}